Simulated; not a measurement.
{"formula": "CuMo6Te6", "space_group": "C2", "property": "electric field gradients and quadrupole couplings", "method": {"name": "r²SCAN+rVV10", "program": "dft", "known_error": "In our tests on 74 crystals, 83 quadrupole couplings of various elements lay typically 10% from the measured ones, and within 25% four times in five, though small ones can be far off."}, "notes": ["The gradients are for atoms at rest. Vzz is the tensor's principal value of largest size. A coupling is the size of eQVzz/h, for the isotope's tabulated quadrupole moment Q (Stone, IAEA, INDC(NDS)-0833, 2021). A site's number counts its element's sites in the structure's order.", "Spin–orbit coupling is left out, which can move the gradients at and beside Te. In our tests it moved some heavy elements' by next to nothing, and Bi's in Bi₂Se₃ by over half."], "caution": "Some of these results are doubtful; see the notes after them.", "structure": {"cell": {"a": 17.346, "b": 4.587, "c": 9.511, "beta": 122.03}, "sites": [["Cu", "2a", 0, 0, 0], ["Mo", "4c", 0.1462, 0.7688, 0.91], ["Mo", "4c", 0.1937, 0.2681, 0.8122], ["Mo", "4c", 0.2025, 0.2676, 0.0968], ["Te", "4c", 0.028, 0.2812, 0.795], ["Te", "4c", 0.1302, 0.7686, 0.6013], ["Te", "4c", 0.154, 0.7561, 0.218]], "relaxed_in": "r²SCAN+rVV10", "starting_structure": "a guess, made by putting other elements into another crystal's structure, and relaxing or resizing it with learned potentials"}, "values": {"sites": {"Cu": {"Vzz_1e21_V_per_m2": -1.27, "asymmetry": 0.97, "isotope": "63Cu", "quadrupole_coupling_size_MHz": 6.77, "highest_NQR_line_MHz": 3.88}, "Mo1": {"Vzz_1e21_V_per_m2": -6.3, "asymmetry": 0.37, "isotope": "95Mo", "quadrupole_coupling_size_MHz": 3.35, "highest_NQR_line_MHz": 0.98}, "Mo2": {"Vzz_1e21_V_per_m2": -6.06, "asymmetry": 0.11, "isotope": "95Mo", "quadrupole_coupling_size_MHz": 3.22, "highest_NQR_line_MHz": 0.964}, "Mo3": {"Vzz_1e21_V_per_m2": -6.32, "asymmetry": 0.48, "isotope": "95Mo", "quadrupole_coupling_size_MHz": 3.36, "highest_NQR_line_MHz": 0.969}, "Te1": {"Vzz_1e21_V_per_m2": -9.72, "asymmetry": 0.6}, "Te2": {"Vzz_1e21_V_per_m2": 8.92, "asymmetry": 0.17}, "Te3": {"Vzz_1e21_V_per_m2": -10.1, "asymmetry": 0.8}}}, "ground_state": {"method": "r²SCAN+rVV10", "program": "dft", "energy_above_hull_meV_per_atom": 0, "magnetic_order": "none"}, "notes_on_the_results": {"notes": ["By Löwdin's projections, Cu's d orbitals hold 9.79 electrons, and dxy + dx²−y² − (dxz + dyz)/2 − dz² is +0.01, with z along the axis of Vzz. These counts move charge from anions to cations, so they compare only between sites with like neighbours, and to about 0.03 electron. A positive imbalance makes Vzz more positive, but uneven p orbitals, which aren't counted, often outweigh it.", "At Mo1, Mo2, Mo3, Te1, Te2 and Te3, a coarser mesh of k-points may change the gradient by up to a quarter, or by 0.04 × 10²¹ V/m² where it is small.", "Where the asymmetry is near 1, Vzz's sign and axis say little.", "The remaining notes are on the crystal's structure and ground state.", "Learned potentials relaxed some other structures of this formula and put them higher, and DFT didn't calculate them, so one may still be lower."]}, "run_times": {"this_property": ["r²SCAN+rVV10 single point with electric field gradients, 2 runs (13 atoms): 42 s (288 k-points) and 74 s (675 k-points) on 16 vCPUs (AMD EPYC).", "r²SCAN+rVV10 single point (13 atoms, 288 k-points): 49 s on 16 vCPUs (AMD EPYC).", "Together these used 44 vCPU-minutes."]}}